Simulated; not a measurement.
{"subject": "Segregation of S in place of Al to the Σ11 (113)[1-10] symmetric tilt boundary of Al3Sc (L12)", "series": ["Guests in place of Al at the Σ11 (113)[1-10] symmetric tilt boundary of Al3Sc (L12), in which the guest changes", "S in place of Al at the grain boundaries of Al3Sc (L12), in which the boundary changes"], "method": "Plane-wave PAW r²SCAN, at a cutoff of 330 eV, with no spin–orbit coupling, zero-point energy or entropy. The periodic cell has 176 sites and one guest for every 1.11 nm² of the boundary, 10.0 Å from its images. Its size is fixed, and its second boundary, whose atoms are held, is 13.8 Å away. The learned potential PET-MAD proposed forms at the boundary from 55 starts. r²SCAN relaxed 7 of those forms, mostly the likeliest to be lowest. The perfect crystal, in a cell of 108 sites, was searched likewise. Throughout, the perfect crystal included, the guest replaces one Al atom. It may prefer another sort of site, which isn't compared here. A guest beside a vacancy wasn't tried, and a large one may lie lower there. Relaxations ran to 0.015 eV/Å, looser than the program's default, on 4 k-points with a Gaussian smearing of 0.25 eV. Each energy is a single point on 18 k-points, at a smearing of 0.15 eV, with a search for lower electronic states, extrapolated to no smearing. In those the program solves a few k-points and interpolates to the rest, which isn't its default, and the search's trials take a coarser mesh. The other cells' meshes are about as dense. The other methods are such single points on r²SCAN's lowest structures, scaled to their own volume of Al3Sc: PBEsol (300 eV, lengths × 0.9961) and RPBE (300 eV, lengths × 1.0128). Neighbours are an element's atoms up to 1.25 times as far as its nearest. A Bader charge is left out where the program warned that the basins are ill-defined. A segregation energy is a form's energy less that of the guest's lowest form in the perfect crystal, so a negative one means that the boundary binds it. Whether the guest would dissolve or precipitate isn't tested.", "known_errors": "In our tests on 6 cases in conducting compounds, twice the area moved the lowest segregation energy by 0.03 eV on average (3% of the mean size, and at most 0.05 eV), and the change in the work of separation by 0.02 eV on average (2% of the mean size, and at most 0.03 eV). Harder searches on other potentials found a form over 0.05 eV lower, in the bulk or at the boundary, in 1 of 20 random cases, and on the faces in 1 of 20. The wider cells were of NiAl, RuAl and TiN, the searches were in those, ZrN and TaN, and neither had a silicide or an antisite.", "lab_check": "Too few measurements could be compared to pass or fail our segregation energies in conducting compounds. Against the only one, a loosely measured free energy in NiAl, r²SCAN bound the guest too strongly, by 438% of the measured size.", "clean_boundary": {"method": "r²SCAN", "crystal": "L12", "sigma": 11, "disorientation_deg": 50.48, "energy_J_m2": 0.538, "excess_volume_A": 0.29, "work_of_separation_J_m2": 2.57, "roomiest_hole_radius_A": 2.23, "roomiest_hole_radius_in_the_bulk_A": 2.04, "repeat_in_coincidence_cells": 1, "found_by": "A search of 1,468 trials on interatomic potentials, ranked by the learned PET-MAD, varied the grains' slide, the boundary's number of atoms and its repeat, at the crystal's composition. r²SCAN relaxed the lowest candidates, and this is the lowest of those that ended soundly, or the simplest that ties with it."}, "in_the_perfect_crystal": [{"form": "in place of Al", "r²SCAN": {"site_without_the_guest": {"neighbours": "4 Sc at a mean 2.89 Å and 8 Al at a mean 2.89 Å", "Voronoi_volume_A3": 17.1}, "guest_off_that_site_A": 0.51, "guest_to_neighbours_A": {"Al": [2.64, 2.64, 2.65, 2.65], "Sc": [2.81, 2.82, 2.82, 2.84]}, "guest_Voronoi_volume_A3": 17.0, "largest_move_of_the_host_A": 0.12, "guest_Bader_charge_e": -1.68}}], "at_the_boundary": [{"form": "in place of Al, 0.4 Å from the plane (the roomiest site)", "such_places_per_nm2": 1.81, "r²SCAN": {"site_without_the_guest": {"neighbours": "4 Sc at a mean 2.98 Å and 8 Al at a mean 2.94 Å", "Voronoi_volume_A3": 18.5}, "guest_off_that_site_A": 0.74, "guest_to_neighbours_A": {"Sc": [2.47, 2.71, 2.8, 2.81], "Al": [2.65, 2.65, 3.27, 3.29]}, "guest_Voronoi_volume_A3": 18.6, "largest_move_of_the_host_A": 0.16, "guest_Bader_charge_e": -1.52, "segregation_energy_eV": -1.01}}, {"form": "in place of Al, 1.4 Å from the plane", "such_places_per_nm2": 3.61, "r²SCAN": {"site_without_the_guest": {"neighbours": "7 Al at a mean 2.88 Å and 4 Sc at a mean 2.89 Å", "Voronoi_volume_A3": 17.8}, "guest_to_neighbours_A": {"Sc": [2.63, 2.64, 2.74, 2.77], "Al": [2.85, 2.86, 2.87, 2.88, 2.92, 3.28, 3.29]}, "guest_Voronoi_volume_A3": 17.1, "largest_move_of_the_host_A": 0.26, "guest_Bader_charge_e": -1.53, "segregation_energy_eV": -0.86}}, {"form": "in place of Al, 2.6 Å from the plane", "such_places_per_nm2": 3.61, "r²SCAN": {"site_without_the_guest": {"neighbours": "8 Al at a mean 2.92 Å and 4 Sc at a mean 2.88 Å", "Voronoi_volume_A3": 17.4}, "guest_off_that_site_A": 0.44, "guest_to_neighbours_A": {"Sc": [2.69, 2.7, 2.76, 2.77], "Al": [2.7, 2.7, 2.81, 2.82, 3.2, 3.22]}, "guest_Voronoi_volume_A3": 17.1, "largest_move_of_the_host_A": 0.25, "guest_Bader_charge_e": -1.57, "segregation_energy_eV": -0.61}}, {"form": "in place of Al, on the plane", "such_places_per_nm2": 3.61, "r²SCAN": {"site_without_the_guest": {"neighbours": "8 Al at a mean 2.93 Å and 4 Sc at a mean 3.00 Å", "Voronoi_volume_A3": 18.5}, "guest_off_that_site_A": 0.63, "guest_to_neighbours_A": {"Al": [2.54, 2.54, 2.79], "Sc": [2.73, 2.74, 2.88, 2.89]}, "guest_Voronoi_volume_A3": 18.5, "largest_move_of_the_host_A": 0.2, "guest_Bader_charge_e": -1.66, "segregation_energy_eV": -0.56}}, {"form": "in place of Al, 3.9 Å from the plane (the tightest site)", "such_places_per_nm2": 7.22, "r²SCAN": {"site_without_the_guest": {"neighbours": "4 Sc at a mean 2.86 Å and 8 Al at a mean 2.90 Å", "Voronoi_volume_A3": 17.0}, "guest_off_that_site_A": 0.49, "guest_to_neighbours_A": {"Al": [2.63, 2.63, 2.86, 2.88, 3.28, 3.29], "Sc": [2.64, 2.71, 2.75, 2.78]}, "guest_Voronoi_volume_A3": 16.8, "largest_move_of_the_host_A": 0.32, "guest_Bader_charge_e": -1.61, "segregation_energy_eV": -0.45}}, {"form": "in place of Al, 2.5 Å from the plane", "such_places_per_nm2": 7.22, "r²SCAN": {"site_without_the_guest": {"neighbours": "4 Sc at a mean 2.90 Å and 8 Al at a mean 2.91 Å", "Voronoi_volume_A3": 17.4}, "guest_off_that_site_A": 0.48, "guest_to_neighbours_A": {"Al": [2.59, 2.75, 2.75, 2.83], "Sc": [2.67, 2.72, 2.82, 2.89]}, "guest_Voronoi_volume_A3": 17.3, "largest_move_of_the_host_A": 0.28, "guest_Bader_charge_e": -1.61, "segregation_energy_eV": -0.45}}], "lowest_form": {"segregation_energy_eV": {"r²SCAN": -1.01, "PBEsol": -0.85, "RPBE": -0.86}, "agreement": "The methods agree on the sign. In r²SCAN, PBEsol and RPBE the boundary binds the guest. They span 0.16 eV, or 16% of the largest."}, "cohesion": {"method": "The cell is parted at the weakest cut that was found for the clean boundary (others may be as weak) by 13 Å of vacuum, with a dipole correction, and relaxed. The change in the work of separation is the guest's energy on the faces less that in its lowest form at the boundary (Rice and Wang's measure), so a positive one strengthens it and a negative one embrittles it. This is ideal brittle parting, with no plasticity, and it matters only as far as the guest gathers there. r²SCAN relaxed 5 of the potential's forms on the faces.", "lab_check": "Too few measurements could be compared to pass or fail our changes to cohesion in conducting compounds. r²SCAN had the right sign for 0 of 2 guests that mechanical tests find to strengthen NiAl's boundaries, or for 2 of 2 with the guest left where the cut finds it. No other compound was checked.", "with_the_guest_in_its_lowest_form_on_or_just_under_either_face": {"form": "0.8 Å beyond the outermost plane of a face that ends in Al and Sc, with one Al site left empty 2.8 Å away", "r²SCAN": {"site_without_the_guest": {"neighbours": "5 Al at a mean 2.83 Å and 2 Sc at a mean 2.86 Å"}, "guest_off_that_site_A": 2.77, "guest_to_neighbours_A": {"Al": [2.31], "Sc": [2.49, 2.55]}, "largest_move_of_the_host_A": 0.21, "guest_Bader_charge_e": -1.4, "change_in_work_function_eV": 0.26, "segregation_energy_eV": -2.66}, "change_in_work_of_separation_eV_per_guest": {"r²SCAN": -1.64, "PBEsol": -1.36, "RPBE": -1.59}, "at_this_coverage": {"r²SCAN": {"J_m2": -0.24, "percent_of_the_clean_work": -9.2}}, "agreement": "The methods agree on the sign. In r²SCAN, PBEsol and RPBE it lowers the work of separation of the boundary. They span 0.28 eV, or 17% of the largest."}, "with_the_guest_left_where_that_cut_finds_it": {"form": "in place of Al, 0.7 Å beyond the outermost plane of a face that ends in Al and Sc", "r²SCAN": {"site_without_the_guest": {"neighbours": "4 Al at a mean 2.78 Å and 3 Sc at a mean 2.92 Å"}, "guest_off_that_site_A": 0.96, "guest_to_neighbours_A": {"Sc": [2.58, 2.58, 2.6]}, "largest_move_of_the_host_A": 0.42, "guest_Bader_charge_e": -1.29, "change_in_work_function_eV": 0.21, "segregation_energy_eV": -2.16}, "change_in_work_of_separation_eV_per_guest": {"r²SCAN": -1.15, "PBEsol": -0.99, "RPBE": -1.13}, "at_this_coverage": {"r²SCAN": {"J_m2": -0.17, "percent_of_the_clean_work": -6.5}}, "agreement": "The methods agree on the sign. In r²SCAN, PBEsol and RPBE it lowers the work of this parting, which isn't the easiest. They span 0.16 eV, or 14% of the largest."}}, "structure": {"about": "The lowest form at the boundary, relaxed in r²SCAN, in Å, from the guest outwards. The boundary is normal to z.", "cell": [[11.559, 0.0, 0.0], [-2.89, 9.584, 0.0], [0.0, 0.0, 27.679]], "atoms": "S 0.00 0.00 0.00; Sc 0.00 -2.20 -1.12; Al -1.47 0.04 -2.20; Al 1.48 0.04 -2.20; Sc 0.00 -1.98 1.85; Sc -2.72 0.49 0.43; Sc 2.73 0.50 0.43; Al -1.44 2.80 -0.88; Al 1.45 2.82 -0.88; Al 1.45 0.16 3.06; Al -1.45 0.16 3.06; Al -1.42 2.79 1.79; Al 1.42 2.79 1.79; Al -2.90 -2.12 -0.95; Al 2.91 -2.10 -0.94; Al 2.89 -2.04 1.84; Al -2.89 -2.06 1.83; Al 0.00 2.23 -3.34; Al 1.49 -4.22 0.45; Al -1.47 -4.26 0.44; Al -1.46 -2.57 -3.46; Al 1.47 -2.57 -3.46; Sc 0.00 -0.38 -4.63; Al -4.31 0.11 -2.09; Al 4.33 0.12 -2.09; Al 0.00 2.30 4.26; Sc -2.87 2.22 -3.38; Sc 2.88 2.24 -3.37; Al -1.44 -2.50 4.29; Al 1.44 -2.50 4.29; Al -4.35 2.71 -0.91; Al 4.36 2.72 -0.90; Al -4.31 0.16 2.98; Al 4.33 0.16 2.98; Al -4.34 2.75 1.79; Al 4.35 2.75 1.79; Al -2.89 -0.38 -4.64; Al 2.90 -0.37 -4.64; Sc 0.00 -0.32 5.52; Al 0.01 -4.70 2.96; Sc -2.89 2.30 4.28; Sc 2.89 2.30 4.28; Al -5.77 0.60 0.43; Sc 2.89 -4.68 -2.18; Sc -2.88 -4.69 -2.18; Al -2.89 4.79 -2.16; Al 4.29 -4.20 0.45; Al -4.30 -4.24 0.44; Al -4.32 -2.54 -3.41; Al 4.34 -2.54 -3.41; Al -2.88 -0.33 5.49; Al 2.89 -0.33 5.49; Sc 5.79 -2.08 -1.04; Sc 2.89 -4.64 3.07; Sc -2.88 -4.66 3.05; Al 1.45 1.80 -5.86; Al -1.44 1.80 -5.87; Sc 5.79 -2.05 1.91; Al -1.44 4.40 -4.64; Al 1.46 4.41 -4.63; Al -4.32 -2.50 4.29; Al 4.34 -2.50 4.29; Al 0.01 -2.99 -5.90; Al -5.78 2.24 -3.36; Al -1.44 1.85 6.75; Al 1.45 1.84 6.75; Sc -2.89 -2.99 -5.88; Sc 2.90 -2.99 -5.88; Al -1.44 4.47 5.51; Al 1.45 4.47 5.51; Al -1.44 -0.80 -7.11; Al 1.45 -0.80 -7.11; Al 0.00 -2.94 6.75; Sc 5.78 -0.36 -4.60; Al -4.33 1.80 -5.86; Al 4.34 1.80 -5.86; Al -5.77 2.29 4.24; Al 4.33 4.42 -4.62; Al -4.33 4.40 -4.64; Al 5.79 -4.74 -2.11; Sc -2.89 -2.95 6.74; Sc 2.89 -2.94 6.75; Sc 5.78 -0.33 5.48; Al 5.78 -4.71 2.98; Al 0.01 3.98 -7.09; Al -1.44 -0.77 7.98; Al 1.45 -0.77 7.98; Al -4.33 1.84 6.74; Al 4.34 1.84 6.74; Al -4.33 4.46 5.50; Al 4.33 4.46 5.50; Al -4.33 -0.80 -7.10; Al 4.34 -0.80 -7.10; Sc 0.01 1.37 -8.36; Sc 2.89 3.99 -7.09; Sc -2.88 3.98 -7.10; Al 5.78 -2.98 -5.88; Al 0.00 4.02 7.97; Al -2.89 1.37 -8.35; Al 2.90 1.38 -8.35; Al -4.33 -0.77 7.98; Al 4.34 -0.77 7.98; Al -1.44 -3.42 -8.34; Al 1.45 -3.42 -8.34; Sc 0.00 1.40 9.24; Al 5.78 -2.94 6.75; Sc -2.89 4.02 7.97; Sc 2.89 4.02 7.97; Al 0.01 -1.24 -9.60; Al -2.89 1.40 9.23; Al 2.90 1.40 9.23; Al -1.44 -3.39 9.21; Al 1.45 -3.39 9.21; Al -5.78 3.98 -7.09; Al -4.33 -3.41 -8.34; Al 4.34 -3.42 -8.34; Sc -2.88 -1.24 -9.57; Sc 2.90 -1.24 -9.57; Sc -5.77 1.37 -8.36; Al -1.44 3.56 -9.55; Al 1.45 3.56 -9.55; Al 0.00 -1.22 10.47; Al -5.78 4.01 7.96; Al -4.33 -3.39 9.21; Al 4.34 -3.39 9.21; Sc -2.88 -1.22 10.44; Sc 2.89 -1.22 10.44; Sc -5.77 1.40 9.24; Al -1.45 0.91 -10.85; Al 1.46 0.91 -10.85; Al -4.33 3.56 -9.55; Al 4.34 3.56 -9.55; Al -1.44 3.58 10.43; Al 1.45 3.58 10.43; Al 5.78 -1.24 -9.60; Sc 0.00 -3.87 -10.79; Al -4.32 0.91 -10.85; Al 4.33 0.91 -10.85; Al -4.33 3.58 10.42; Al 4.34 3.58 10.43; Al -1.45 0.92 11.73; Al 1.46 0.92 11.73; Al -2.89 -3.82 -10.84; Al 2.90 -3.82 -10.85; Al 5.78 -1.22 10.47; Al -1.43 -1.70 -12.05; Al 1.44 -1.70 -12.05; Sc 0.00 -3.86 11.66; Sc 0.01 3.12 -11.93; Al -4.32 0.92 11.72; Al 4.33 0.92 11.73; Al -2.88 -3.81 11.72; Al 2.89 -3.81 11.72; Al -2.88 3.13 -12.02; Al 2.89 3.13 -12.02; Sc 5.78 -3.87 -10.79; Al -4.34 -1.70 -12.05; Al 4.35 -1.70 -12.05; Al -1.43 -1.70 12.92; Al 1.44 -1.70 12.92; Sc 0.01 3.12 12.81; Al 0.01 0.43 -13.40; Al -2.88 3.13 12.89; Al 2.89 3.13 12.89; Sc 5.79 -3.86 11.66; Sc -5.77 3.12 -11.93; Sc -2.88 0.56 -13.40; Sc 2.89 0.56 -13.40; Al -4.34 -1.70 12.92; Al 4.35 -1.70 12.92; Al -1.41 -4.30 -13.40; Al 1.42 -4.30 -13.40; Sc -5.77 3.12 12.81; Al -5.77 0.43 -13.40; Al -4.36 -4.30 -13.40; Al 4.37 -4.30 -13.40"}, "run_times": ["relaxations with the learned potential PET-MAD, which propose the guest's sites, 3 runs (108 to 176 atoms): 130 to 321 s each on 16 vCPUs (AMD EPYC, Intel Xeon).", "r²SCAN relaxation, 19 runs (108 to 176 atoms): 29 to 416 s each on 8 vCPUs (AMD EPYC, Intel Xeon).", "r²SCAN single point, with a search for lower electronic states, in the DFT code, 2 runs (108 atoms): 216 to 276 s each on 8 vCPUs (AMD EPYC).", "PBEsol stresses of the perfect crystal, for its lattice, in the DFT code (4 atoms): 5 s on 16 vCPUs (AMD EPYC).", "PBEsol single point, with a search for lower electronic states, in the DFT code, 2 runs (108 atoms): 77 to 84 s each on 8 vCPUs (AMD EPYC).", "RPBE stresses of the perfect crystal, for its lattice, in the DFT code (4 atoms): 5 s on 16 vCPUs (AMD EPYC).", "RPBE single point, with a search for lower electronic states, in the DFT code, 2 runs (108 atoms): 84 to 97 s each on 8 vCPUs (AMD EPYC).", "r²SCAN single point, with a search for lower electronic states, in the DFT code, 7 runs (176 atoms): 719 to 1,144 s each on 16 vCPUs (AMD EPYC).", "PBEsol single point, with a search for lower electronic states, in the DFT code, 4 runs (176 atoms): 17 to 23 s each on one H200.", "RPBE single point, with a search for lower electronic states, in the DFT code, 4 runs (176 atoms): 18 to 30 s each on one H200.", "r²SCAN single point, with a search for lower electronic states, in the DFT code, 3 runs (176 atoms): 39 to 45 s each on one H200.", "r²SCAN relaxation, 4 runs (176 atoms): 10 to 16 s each on one H100.", "r²SCAN single point, with a search for lower electronic states, in the DFT code (176 atoms): 46 s on one H100.", "PBEsol single point, with a search for lower electronic states, in the DFT code (176 atoms): 22 s on one H100.", "RPBE single point, with a search for lower electronic states, in the DFT code (176 atoms): 22 s on one H100."]}